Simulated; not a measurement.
{"material": "amorphous In₇₃Hf₂₇ oxide", "family": "amorphous oxide semiconductors", "design": {"base": "In", "second": "Hf", "second_percent": 27, "third": null, "third_percent": 0, "fourth": null, "fourth_percent": 0}, "nominal_atomic_percent": {"Hf": 10.25, "In": 27.7, "O": 62.05}, "method": "One cell of this glass, which learned potentials quenched from the melt and DFT then relaxed. One cell's values scatter about the glass's. Springs kept the hot anions from pairing. So fast a quench leaves more disorder than a real glass has, and the composition may really crystallise or unmix. VASP then calculated the cells in r²SCAN+rVV10 at one k-point, without spin. A cell counts as relaxed if no force is over 0.15 eV/Å. A learned potential proposes how the ions follow a strain or a field, and directions in which it slides are pinned. That can leave one cell's modulus a fifth too high. The moduli are Voigt's averages, an upper bound. Neighbours are counted within 1.32 times the cation's usual distance to its three nearest anions, and their means are over the cations. The mean bond length averages each kind of bond's median. The formation energy is from the elements' crystals and molecules, whose runs had their own cutoff and k-meshes, with no correction. The electrons' responses are plain r²SCAN's. ε∞ is from our DFT code, by perturbation theory on a 3×3×3 mesh, with the cells as VASP had relaxed them. The ions' part of κ is VASP's, with Born charges from a finite field at one k-point. The spectrum is VASP's, of independent electrons on a 3×3×3 mesh, with the empty bands raised by HSE06's shift. Tauc's line is fitted where α is 30,000 to 200,000 per cm, and no gap is given where it ends well below the cells' lowest transitions. The index is at 633 nm, from our DFT code's ε∞, with that spectrum's dispersion.", "check_against_measurements": {"summary": "Against measurements on dense films and bulk glasses of oxides and oxynitrides, this method's mean error, and its root-mean-square error in a change, were: density 1% low and 5% (45 cases); Young's modulus 18% low and 21% (29 cases); index 1% high and 3% (34 cases); dielectric constant κ 3% low and 37% (76 cases); Tauc gap 13% low and 23% (31 cases, and 1 with no value). Over amorphous materials of all sorts, they were 1% high and 2% for 50 bond lengths, and 1% high and 13% for 53 coordination numbers. No formation energy or thermal conductivity was compared. Those cases had ε∞ from VASP's finite field at one k-point, so the index and κ with our DFT code's ε∞ haven't been compared with measurements.", "properties": {"density": {"bar": "met", "least_change_taken_as_resolved": "12%"}, "Young's modulus": {"bar": "missed, with an error in a change of 21% (23% among films), against a bar of 11% and 64% for predicting no change", "least_change_taken_as_resolved": "26%"}, "refractive index": {"bar": "missed, with an error in a change of 4.1% among films, against a bar of 3.5% and 19% for predicting no change", "least_change_taken_as_resolved": "7%"}, "dielectric constant κ": {"bar": "missed, with an error in a change of 37% (45% among films), against a bar of 15% and 90% for predicting no change", "least_change_taken_as_resolved": "57%"}, "mean bond length": {"bar": "missed, with an error in a change of 2.7% among films, against a bar of 2% and 22% for predicting no change", "least_change_taken_as_resolved": "4%"}, "mean coordination number": {"bar": "missed, with an error in a change of 13% (15% among films), against a bar of 10% and 69% for predicting no change", "least_change_taken_as_resolved": "17%"}}}, "atoms_in_the_cell": {"Hf": 10, "In": 28, "O": 62}, "density_g_per_cm3": 7.479, "youngs_modulus_gpa": 107.654, "mean_coordination": 5.526, "mean_bond_length_angstrom": 2.127, "formation_energy_ev_per_atom": -2.341, "static_dielectric_constant": 18.851, "refractive_index": 2.132, "bulk_modulus_gpa": 111.198, "shear_modulus_gpa": 40.21, "electronic_dielectric_constant": 4.35, "hse06_gap_between_levels_at_gamma_ev": 2.873, "failures": [], "structure_from_the_learned_potential": {"cubic_cell_side_angstrom": 11.032, "positions_angstrom": {"Hf": [[6.577, 4.71, 1.028], [2.908, 5.57, 1.136], [5.129, 7.0, 9.502], [4.637, 8.137, 6.087], [10.056, 5.193, 1.04], [2.512, 3.374, 6.5], [8.316, 4.93, 3.979], [9.98, 7.548, 8.462], [0.527, 2.408, 0.772], [4.938, 4.702, 4.209]], "In": [[1.362, 7.045, 6.194], [1.776, 0.824, 3.476], [6.576, 10.682, 0.368], [10.936, 10.646, 10.032], [5.467, 3.427, 8.921], [5.544, 7.594, 2.304], [4.646, 10.652, 3.225], [9.61, 10.527, 2.195], [1.955, 4.95, 9.209], [4.165, 2.425, 1.038], [2.579, 10.551, 6.272], [7.092, 1.957, 2.96], [2.352, 8.325, 9.171], [10.081, 4.063, 7.219], [7.256, 6.133, 6.732], [7.144, 9.68, 5.039], [4.954, 1.316, 5.98], [8.565, 2.195, 10.164], [10.207, 10.312, 6.274], [2.077, 8.374, 3.315], [2.938, 0.937, 9.155], [0.216, 8.054, 0.808], [8.024, 1.775, 6.593], [10.354, 2.336, 4.367], [6.912, 9.757, 8.313], [1.187, 4.747, 3.856], [8.03, 7.78, 0.071], [9.915, 7.738, 4.162]], "O": [[2.73, 10.147, 2.597], [7.998, 10.637, 6.734], [10.519, 8.099, 6.297], [3.507, 0.627, 4.641], [4.477, 1.854, 10.056], [3.486, 7.365, 2.047], [8.213, 6.77, 4.921], [6.283, 0.554, 4.416], [7.908, 0.567, 1.767], [1.253, 1.268, 10.199], [9.451, 6.209, 2.728], [9.191, 5.904, 7.612], [6.767, 4.607, 5.313], [0.015, 3.827, 2.354], [5.875, 6.655, 0.302], [9.554, 9.306, 0.423], [2.304, 10.176, 8.296], [10.42, 9.615, 8.349], [10.089, 4.424, 5.081], [3.898, 7.601, 7.876], [6.309, 5.739, 2.881], [8.201, 5.754, 0.374], [6.15, 2.092, 7.426], [3.196, 6.574, 10.223], [9.044, 9.741, 4.238], [10.298, 6.82, 10.369], [3.017, 1.463, 7.146], [0.884, 10.649, 5.108], [2.299, 1.993, 1.782], [1.071, 6.822, 8.293], [1.387, 9.264, 10.71], [1.806, 4.07, 0.051], [5.158, 0.603, 1.509], [0.937, 6.195, 1.357], [3.557, 4.05, 8.194], [10.106, 3.597, 10.86], [10.071, 1.422, 6.247], [0.862, 6.845, 4.135], [6.084, 5.58, 8.454], [0.926, 3.729, 7.858], [6.609, 8.187, 6.695], [4.248, 3.284, 5.423], [8.11, 8.092, 9.039], [3.165, 4.798, 2.994], [2.696, 8.517, 5.438], [2.087, 5.187, 5.78], [8.153, 3.886, 2.17], [5.437, 8.862, 4.045], [10.003, 1.031, 0.163], [5.526, 3.246, 2.595], [4.693, 6.41, 5.165], [6.926, 8.912, 1.475], [5.573, 8.965, 9.736], [0.051, 8.946, 2.691], [8.27, 2.598, 4.55], [4.854, 10.199, 6.566], [4.524, 4.455, 0.476], [10.861, 1.149, 2.667], [8.687, 2.943, 8.2], [6.819, 3.259, 10.602], [1.383, 2.717, 4.764], [7.489, 0.266, 9.684]]}}, "structure_relaxed_by_dft": {"cubic_cell_side_angstrom": 10.998, "positions_angstrom": {"Hf": [[6.575, 4.664, 1.043], [2.898, 5.587, 1.143], [5.152, 6.997, 9.473], [4.591, 8.127, 6.059], [10.135, 5.209, 0.962], [2.497, 3.385, 6.485], [8.335, 4.913, 3.959], [9.92, 7.495, 8.452], [0.556, 2.399, 0.781], [4.933, 4.671, 4.191]], "In": [[1.286, 7.034, 6.164], [1.744, 0.791, 3.43], [6.417, 10.633, 0.276], [0.224, 10.746, 9.726], [5.533, 3.417, 8.909], [5.528, 7.562, 2.35], [4.602, 10.569, 3.202], [9.557, 10.579, 2.034], [1.962, 4.979, 9.172], [4.189, 2.414, 1.056], [2.529, 10.532, 6.239], [7.091, 1.908, 2.947], [2.382, 8.334, 9.151], [9.984, 3.984, 7.292], [7.205, 6.128, 6.664], [7.138, 9.597, 4.977], [4.941, 1.298, 5.904], [8.523, 2.021, 10.337], [10.144, 10.264, 6.255], [2.027, 8.313, 3.256], [3.064, 1.041, 9.063], [0.16, 8.108, 0.75], [7.996, 1.731, 6.677], [10.33, 2.262, 4.478], [6.964, 9.676, 8.295], [1.177, 4.728, 3.863], [7.912, 7.716, 0.161], [9.859, 7.766, 4.062]], "O": [[2.696, 10.089, 2.547], [7.973, 10.572, 6.674], [10.405, 8.079, 6.262], [3.471, 0.627, 4.583], [4.621, 1.768, 10.064], [3.496, 7.356, 2.041], [8.138, 6.815, 4.83], [6.252, 0.484, 4.345], [7.907, 0.78, 1.447], [1.359, 1.5, 10.041], [9.441, 6.168, 2.67], [9.142, 5.871, 7.563], [6.795, 4.556, 5.284], [0.076, 3.872, 2.305], [5.891, 6.632, 0.314], [9.378, 9.158, 0.475], [2.155, 10.241, 8.313], [10.301, 9.571, 8.337], [10.041, 4.381, 5.101], [3.912, 7.611, 7.891], [6.297, 5.718, 2.878], [8.218, 5.685, 0.385], [6.091, 2.055, 7.399], [3.231, 6.573, 10.201], [8.993, 9.777, 4.118], [10.353, 6.715, 10.303], [2.989, 1.463, 7.063], [0.828, 10.648, 5.08], [2.312, 1.986, 1.768], [1.075, 6.865, 8.263], [1.421, 9.282, 10.683], [1.679, 4.182, 0.07], [5.15, 0.608, 1.547], [0.983, 6.317, 1.392], [3.547, 3.946, 8.243], [10.002, 3.486, 10.915], [10.086, 1.426, 6.405], [0.808, 6.824, 4.124], [6.065, 5.552, 8.425], [0.916, 3.785, 7.818], [6.568, 8.182, 6.698], [4.245, 3.277, 5.42], [8.034, 7.964, 9.058], [3.164, 4.806, 3.0], [2.65, 8.493, 5.417], [2.133, 5.214, 5.759], [8.078, 3.815, 2.245], [5.374, 8.805, 4.084], [10.198, 0.839, 0.158], [5.504, 3.229, 2.62], [4.759, 6.373, 5.205], [6.802, 8.969, 1.533], [5.554, 8.993, 9.753], [0.053, 8.984, 2.647], [8.248, 2.446, 4.604], [4.75, 10.18, 6.556], [4.499, 4.441, 0.472], [10.79, 1.21, 2.678], [8.618, 2.868, 8.33], [6.807, 3.218, 10.628], [1.386, 2.709, 4.776], [7.475, 0.234, 9.622]]}}, "run_times": ["r²SCAN response to a field in our DFT code, 4 runs (100 to 103 atoms): 33 to 38 s each on one H100."]}